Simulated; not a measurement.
{"series": "SiClI2* → SiClI* + I*, on the clean faces of conductors", "what_changes": "the face", "about": "These values are gathered from the members' own records, and the series may have further members that aren't given here. A pair of members is compared in the methods that have both. The methods disagree on it if two put it in opposite orders, each by more than any stated margin, and it's otherwise too close to tell if one is within that margin. Signs are counted likewise. A percentage is null where the mean size is within the margin. Agreement between methods doesn't show that they're right.", "quantities": [{"quantity": "the reaction's energy, in eV"}, {"quantity": "the barrier, as the rise from the reactants to the highest of them, the top and the products, in eV", "methods_and_checks": ["Plane-wave PAW DFT. rev-vdW-DF2 made the structures and vibrations, from starts that learned potentials proposed, and r²SCAN+rVV10, optB88-vdW and RPBE are single points on those structures. optB88-vdW is close kin to rev-vdW-DF2, so their agreement shows little, and RPBE has no dispersion, so it binds large fragments too weakly. A star marks what is adsorbed. Each fragment is alone in its cell on a clean face, where a film that grows is crowded and rough. Energies are electronic, with no zero-point energy unless they say so. Against 15 barriers of small molecules on Ru, Rh, Ir and NiAl, derived from measurements (three are those of functionals that match molecular beams, one of them RPBE), the mean absolute error was 0.41 eV (46% of the mean size) in rev-vdW-DF2, 0.50 (55%) in r²SCAN+rVV10, 0.35 (39%) in optB88-vdW and 0.16 (18%) in RPBE. On average rev-vdW-DF2 put the 7 from the gas 0.56 eV (77%) too low, the 5 splittings on the surface 0.29 eV (31%) too low and the 3 recombinations 0.28 eV (22%) too high. In rev-vdW-DF2, 29 differences between them of over 0.2 eV (0.87 on average) were 58% off, and 86% had the right sign. So rev-vdW-DF2 missed our pass mark (0.2 eV and 25%, with differences under 50% off and 85% right in sign). RPBE met it. Trends between faces are barely tested. No measured case had a halogen, a precursor or a large ligand, or was on Mo or a silicide."], "members": [{"member": "C49-TiSi₂(021)", "note": "Further bonds part past its top. SiClI2* moves an atom of the slab by 1.19 Å, so it doesn't simply lie on the face as that was cut. The top moves an atom of the slab by 1.16 Å, so it doesn't simply lie on the face as that was cut.", "rev-vdW-DF2": 0.14, "r²SCAN+rVV10": 0.12, "optB88-vdW": 0.07, "RPBE": 0.09}, {"member": "C54-TiSi₂(111)", "rev-vdW-DF2": 0.11, "r²SCAN+rVV10": 0.1, "optB88-vdW": 0.1, "RPBE": 0.05}, {"member": "C54-TiSi₂(131)", "rev-vdW-DF2": 0.03, "r²SCAN+rVV10": 0.05, "optB88-vdW": 0.02, "RPBE": 0.05}, {"member": "CoSi(100)", "rev-vdW-DF2": 0.19, "r²SCAN+rVV10": 0.21, "optB88-vdW": 0.18, "RPBE": 0.2}, {"member": "CoSi₂(110)", "note": "On a rigid slab the saddle has no imaginary mode, so its lowest one is left out of the rates.", "rev-vdW-DF2": 0.11, "r²SCAN+rVV10": 0.02, "optB88-vdW": 0.11, "RPBE": 0.06}, {"member": "CoSi₂(111)", "rev-vdW-DF2": 0.01, "r²SCAN+rVV10": 0.0, "optB88-vdW": 0.05, "RPBE": 0.04}, {"member": "CsCl-type RuSi(110)", "rev-vdW-DF2": 0.47, "r²SCAN+rVV10": 0.49, "optB88-vdW": 0.48, "RPBE": 0.45}, {"member": "HfSi(210)", "rev-vdW-DF2": 0.06, "r²SCAN+rVV10": 0.07, "optB88-vdW": 0.05, "RPBE": 0.06}, {"member": "IrSi(011)", "rev-vdW-DF2": 0.02, "r²SCAN+rVV10": 0.03, "optB88-vdW": 0.02, "RPBE": 0.06}, {"member": "Mo₃Si(110)", "rev-vdW-DF2": 0.19, "r²SCAN+rVV10": 0.2, "optB88-vdW": 0.2, "RPBE": 0.21}, {"member": "Mo₅Si₃(110)", "note": "Further bonds part past its top.", "rev-vdW-DF2": 0.15, "r²SCAN+rVV10": 0.19, "optB88-vdW": 0.16, "RPBE": 0.13}, {"member": "NbSi₂(10-12)", "rev-vdW-DF2": 0.08, "r²SCAN+rVV10": 0.07, "optB88-vdW": 0.08, "RPBE": 0.1}, {"member": "NiSi(010)", "rev-vdW-DF2": 0.05, "r²SCAN+rVV10": 0.2, "optB88-vdW": 0.1, "RPBE": 0.43}, {"member": "NiSi(111)", "note": "SiClI* moves an atom of the slab by 0.89 Å, so it doesn't simply lie on the face as that was cut. ", "rev-vdW-DF2": 0.06, "r²SCAN+rVV10": 0.06, "optB88-vdW": 0.05, "RPBE": 0.11}, {"member": "NiSi₂(111)", "rev-vdW-DF2": 0.52, "r²SCAN+rVV10": 0.68, "optB88-vdW": 0.51, "RPBE": 0.57}, {"member": "PtSi(011)", "note": "Further bonds part past its top. SiClI2* is 0.31 eV higher in rev-vdW-DF2 in the lowest pose found with no bond past the usual limit.", "rev-vdW-DF2": 0.04, "r²SCAN+rVV10": 0.05, "optB88-vdW": 0.04, "RPBE": 0.09}, {"member": "ScSi(010)", "note": "Further bonds part past its top.", "rev-vdW-DF2": 0.04, "r²SCAN+rVV10": 0.05, "optB88-vdW": 0.02, "RPBE": 0.06}, {"member": "TaSi₂(10-12)", "note": "I* moves an atom of the slab by 1.39 Å, so it doesn't simply lie on the face as that was cut.", "rev-vdW-DF2": 0.09, "r²SCAN+rVV10": 0.08, "optB88-vdW": 0.08, "RPBE": 0.11}, {"member": "TiSi(210)", "note": "On the lowest proposed path DFT found no saddle, and its start relaxed straight to the products.", "rev-vdW-DF2": 0.0, "r²SCAN+rVV10": 0.04, "optB88-vdW": 0.0, "RPBE": 0.08}, {"member": "Ti₅Si₃(0001)", "note": "SiClI2* has no spin in r²SCAN+rVV10, which would make the slab a stronger magnet. Its energy includes rev-vdW-DF2's change with spin less the clean slab's, of -0.01 eV. SiClI2* had the program's warning on its electronic state: unconfirmed state. SiClI* has no spin in r²SCAN+rVV10, which would make the slab a stronger magnet. Its energy includes rev-vdW-DF2's change with spin less the clean slab's, of -0.01 eV. SiClI* had the program's warning on its electronic state: unconfirmed state. I* has no spin in r²SCAN+rVV10, which would make the slab a stronger magnet. Its energy includes rev-vdW-DF2's change with spin less the clean slab's, of -0.03 eV. I* had the program's warning on its electronic state: unconfirmed state. The top has no spin in r²SCAN+rVV10, which would make the slab a stronger magnet. Its energy includes rev-vdW-DF2's change with spin less the clean slab's, of -0.02 eV. The top had the program's warning on its electronic state: unconfirmed state.", "rev-vdW-DF2": 0.6, "r²SCAN+rVV10": 0.71, "optB88-vdW": 0.56, "RPBE": 0.61}, {"member": "ZrSi₂(021)", "r²SCAN+rVV10": 0.35, "optB88-vdW": 0.28, "RPBE": 0.25}, {"member": "hexagonal MoSi₂(10-11)", "note": "SiClI2* moves an atom of the slab by 1.09 Å, so it doesn't simply lie on the face as that was cut. SiClI* moves an atom of the slab by 0.87 Å, so it doesn't simply lie on the face as that was cut. I* moves an atom of the slab by 0.85 Å, so it doesn't simply lie on the face as that was cut. The top moves an atom of the slab by 0.96 Å, so it doesn't simply lie on the face as that was cut.", "rev-vdW-DF2": 0.08, "r²SCAN+rVV10": 0.11, "optB88-vdW": 0.09, "RPBE": 0.07}, {"member": "tetragonal MoSi₂(110)", "note": "Further bonds part past its top.", "rev-vdW-DF2": 0.12, "r²SCAN+rVV10": 0.15, "optB88-vdW": 0.11, "RPBE": 0.12}, {"member": "tetragonal MoSi₂(112)", "rev-vdW-DF2": 0.03, "r²SCAN+rVV10": 0.04, "optB88-vdW": 0.02, "RPBE": 0.04}, {"member": "tetragonal WSi₂(112)", "rev-vdW-DF2": 0.0, "r²SCAN+rVV10": 0.02, "optB88-vdW": 0.13, "RPBE": 0.29}, {"member": "δ-Ni₂Si(100)", "note": "In DFT a rough band between a minimum of the reactants and one of the products showed no saddle above both, so the top is the highest minimum on it. SiClI2* is 0.31 eV higher in rev-vdW-DF2 in the lowest pose found with no bond past the usual limit. ", "rev-vdW-DF2": 0.07, "r²SCAN+rVV10": 0.03, "optB88-vdW": 0.1, "RPBE": 0.0}]}]}